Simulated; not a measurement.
{"step": "MoO2(CH3)Br* + H* → MoO2Br* + CH4*", "face": "Mo(110)", "about": "Part of a network of reactions for the thermal atomic layer deposition of Mo on itself. The slab was cut from the crystal at rev-vdW-DF2's lattice (a = 3.149 Å), and is 6.7 Å thick, with its lowest 50% of atoms held. In rev-vdW-DF2's tests of this slab with Cl, CO and an adatom, a finer k-mesh than the energies' moved an energy of adsorption by up to 0.03 eV (1.5%), a wider cell (where the site was the same) by 0.02 eV (0.8%), and more held layers by 0.02 eV (0.9%), where the percentages are of those energies' mean size. ", "method": "Plane-wave PAW DFT in our DFT code. rev-vdW-DF2 made the structures and vibrations, from starts that learned potentials proposed, and r²SCAN+rVV10, optB88-vdW and RPBE are single points on those structures. optB88-vdW is close kin to rev-vdW-DF2, so their agreement shows little, and RPBE has no dispersion, so it binds large fragments too weakly. A star marks what is adsorbed. Each fragment is alone in its cell on a clean face, where a film that grows is crowded and rough. Energies are electronic, with no zero-point energy unless they say so. The slab is Mo64, with its lowest 32 atoms held, in a cell of 1.12 nm² by 25 Å, with a dipole correction. Its k-mesh is 2×2 shifted for structures and 3×3 for energies, which are extrapolated from a Gaussian smearing of 0.2 eV. Each energy had a search for lower electronic states. rev-vdW-DF2's also tested for a magnet, and the other methods have spin only where it found one. Wavenumbers are with the slab held still, so by the reduced mass the stretch of a bond to one of its atoms is too low, by up to about half where that atom is much the lighter. Reactants and products are each at their lowest found, and apart, from runs that aren't among those timed here. Atoms count as bonded within 1.22 times the sum of their covalent radii plus 0.1 Å, and hollows of different stacking aren't told apart.", "search": "The learned potential PET-MAD began 36 scans and 80 guesses with the bonds half made, and refined the lowest, which it also tried at 24 other places. Another learned potential climbed from 32 copies of the lowest tops. DFT tried 2 of the lowest paths, and a lower one may exist. Moves between sites and conformers are taken to be faster than the step. One calculator jumped between all these structures, which is the likely cause of any warning on its trajectory's energy.", "known_errors": ["Against 15 barriers of small molecules on Ru, Rh, Ir and NiAl, derived from measurements (three are those of functionals that match molecular beams, one of them RPBE), the mean absolute error was 0.41 eV (46% of the mean size) in rev-vdW-DF2, 0.50 (55%) in r²SCAN+rVV10, 0.35 (39%) in optB88-vdW and 0.16 (18%) in RPBE. On average rev-vdW-DF2 put the 7 from the gas 0.56 eV (77%) too low, the 5 splittings on the surface 0.29 eV (31%) too low and the 3 recombinations 0.28 eV (22%) too high. In rev-vdW-DF2, 29 differences between them of over 0.2 eV (0.87 on average) were 58% off, and 86% had the right sign. So rev-vdW-DF2 missed our pass mark (0.2 eV and 25%, with differences under 50% off and 85% right in sign). RPBE met it. Trends between faces are barely tested. No measured case had a halogen, a precursor or a large ligand, or was on Mo or a silicide.", "In all 26 whole reactions that were checked against tabulated enthalpies (of metal halides, carbonyls and RuO₄), all four methods put the way from the gaseous precursor to the film too far uphill, by a mean 1.6 to 1.9 eV a molecule (47% to 57% of the mean size). Their spread doesn't show this error, and how it's shared among the steps is unknown.", "A random 162 steps were searched again on PET-MAD alone, about three times as hard and from another seed. In rev-vdW-DF2 its top was over 0.1 eV lower (about 14% of a typical barrier) in 24, and that much higher in 11. Only 10 of the lower ones were converged saddles that lead to the products, and those were at most 0.5 eV lower.", "As a test of the program alone, VASP made r²SCAN+rVV10 single points on the same structures for 1099 steps of smaller fragments without spin. Its barriers differed from our DFT code's by a mean 0.004 eV (0.6% of their mean size), and by at most 0.03."], "outcome": "On the lowest proposed path DFT couldn't converge this step's saddle, so the barrier is only an estimate, which may be too high or too low. The top is no stationary point: DFT relaxed it with its reacting coordinates held where PET-MAD's path was highest, and with springs on any other bond within the adsorbate that was about to part. ", "reaction_energy_eV": {"rev-vdW-DF2": 0.53, "r²SCAN+rVV10": 0.67, "optB88-vdW": 0.39, "RPBE": 0.01, "range": "0.66 eV, 165% of their mean size (0.28 eV without RPBE)", "signs": "too near zero to tell"}, "in_rev-vdW-DF2": {"apart": {"MoO2(CH3)Br*": "Mo to 4 Mo; Br to 3 Mo; C to 1 Mo; H to 1 Mo; O to 3 Mo (×2)", "H*": "H to 3 Mo", "MoO2Br*": "Mo to 4 Mo; Br to 1 Mo; O to 3 Mo (×2)", "CH4*": "no bond to the slab"}, "at_the_top": {"bonds_to_the_slab_Å": {"Mo1–Mo(s)": [2.29, 2.65, 3.01, 3.4], "Br2–Mo(s)": [2.74, 2.81], "C3–Mo(s)": [2.39], "O7–Mo(s)": [2.11, 2.17, 2.18], "O8–Mo(s)": [2.07, 2.14], "H9–Mo(s)": [1.82]}, "own_bonds_Å": {"Mo1–Br2": 2.73, "C3–H4": 1.13, "C3–H5": 1.1, "C3–H6": 1.1, "Mo1–O7": 2.07, "Mo1–O8": 2.0}, "bader_charge_e": -2.15, "bader_charges_e": {"Mo1": 0.97, "Br2": -0.53, "C3": -0.28, "H4": -0.1, "H5": 0.05, "H6": 0.05, "O7": -1.12, "O8": -1.07, "H9": -0.13}, "work_function_eV": {"clean": 4.84, "with_it": 4.39}, "d_band_centre_of_the_bonded_atoms_when_clean_eV": -0.21, "largest_move_of_a_slab_atom_Å": 0.2, "wavenumbers_cm-1": "1131i 66 76 102 113 132 149 168 231 254 270 297 322 373 385 399 463 495 680 756 1127 1333 1438 1642 2594 2942 2985", "structure_Å": "Mo1 0.00 0.00 1.91; Br2 1.65 2.10 2.50; C3 -2.73 0.93 2.50; H4 -1.65 1.15 2.77; H5 -2.98 -0.12 2.68; H6 -3.27 1.52 3.26; O7 1.81 -0.88 1.41; O8 -1.02 -1.71 1.72; H9 -3.04 2.05 1.55; Mo(s) -2.32 -1.72 0.11; Mo(s) 0.39 -1.91 0.12; Mo(s) -0.52 0.93 -0.12; Mo(s) 2.29 0.84 0.15; Mo(s) 1.28 3.41 0.04; Mo(s) -3.23 0.88 0.16; Mo(s) 3.16 -1.78 0.07"}}, "run_times": ["a search for a fragment's poses with the learned potential PET-MAD (72 atoms): 469 s on 16 vCPUs (AMD EPYC).", "a search for a step's saddles with the learned potential PET-MAD (73 atoms): 2,251 s on 16 vCPUs (AMD EPYC).", "rev-vdW-DF2 search for a saddle and its ends in our DFT code, with the learned potential PET-MAD choosing the steps, 2 runs (73 atoms): 854 to 2,898 s each on 16 vCPUs (AMD EPYC, Intel Xeon).", "rev-vdW-DF2 relaxation of a slab in our DFT code (64 atoms): 29 s on 16 vCPUs (AMD EPYC).", "rev-vdW-DF2 single point on a slab in our DFT code, with a search for lower electronic states, 3 runs (64 to 73 atoms): 20 to 408 s each on 16 vCPUs (AMD EPYC).", "r²SCAN+rVV10 single point on a slab in our DFT code, with a search for lower electronic states, 2 runs (64 to 73 atoms): 166 to 218 s each on 16 vCPUs (AMD EPYC).", "optB88-vdW single point on a slab in our DFT code, with a search for lower electronic states, 2 runs (64 to 73 atoms): 41 to 57 s each on 16 vCPUs (AMD EPYC).", "RPBE single point on a slab in our DFT code, with a search for lower electronic states, 2 runs (64 to 73 atoms): 45 to 99 s each on 16 vCPUs (AMD EPYC, Intel Xeon).", "searches for saddles and their ends with a learned potential, and not DFT (73 atoms): 19 s on one shared H100.", "rev-vdW-DF2 force constants of an adsorbate by finite differences in our DFT code, 2 runs (73 atoms): 361 to 600 s each on 16 vCPUs (AMD EPYC)."]}